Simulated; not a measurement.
{"series": "Ions by the loss of X from Ta(NtBu)X, in the gas", "what_changes": "the ligand X", "about": "These values are gathered from the members' own records, and the series may have further members that aren't given here. A pair of members is compared in the methods that have both. The methods disagree on it if two put it in opposite orders, each by more than any stated margin, and it's otherwise too close to tell if one is within that margin. Signs are counted likewise. A percentage is null where the mean size is within the margin. Agreement between methods doesn't show that they're right.", "quantities": [{"quantity": "the threshold at 0 K of dissociative attachment, with the electron on what is lost, in eV", "methods_and_checks": ["A threshold is the least energy that an electron has to bring for the parts at rest, with no barrier or resonance calculated, and a negative one means that the step gives out energy. Single points in PySCF, in a triple-zeta basis with diffuse functions (quadruple zeta for CCSD(T)), on ωB97X-D3(BJ) structures, with a shared spin–orbit shift and, unless the value is vertical, zero-point energy. A member may never have been made. Each ion has the lowest form that any start reached. Other isomers weren't searched for, and may lie lower. Thresholds of attachment aren't checked against measurements."], "members": [{"member": "e⁻ + Ta(NtBu)H → Ta(NtBu) + H⁻ (X = H)", "note": "The methods disagree on the spin of Ta(NtBu)H: the triplet is lower in PBE0-D3(BJ), by up to 0.04 eV. The relaxed Ta(NtBu)H is taken as the singlet in every method. In ωB97M-V, Ta(NtBu)H is a mixture of spins (⟨S²⟩ is 0.61, against 0.00 for a pure singlet), and no energy is corrected for that. Its own record has more doubts."}, {"member": "e⁻ + Ta(NtBu)F → Ta(NtBu) + F⁻ (X = F)", "note": "In ωB97M-V, Ta(NtBu)F is a mixture of spins (⟨S²⟩ is 0.31, against 0.00 for a pure singlet), and no energy is corrected for that.", "ωB97M-V": 2.81, "PBE0-D3(BJ)": 2.9, "r²SCAN-D4": 3.11, "B2GP-PLYP-D3(BJ)": 2.71, "CCSD(T)": 2.75}, {"member": "e⁻ + Ta(NtBu)Cl → Ta(NtBu) + Cl⁻ (X = Cl)", "note": "In ωB97M-V, Ta(NtBu)Cl is a mixture of spins (⟨S²⟩ is 0.54, against 0.00 for a pure singlet), and no energy is corrected for that.", "ωB97M-V": 0.94, "PBE0-D3(BJ)": 1.09, "r²SCAN-D4": 1.25, "B2GP-PLYP-D3(BJ)": 1.0, "CCSD(T)": 0.9}, {"member": "e⁻ + Ta(NtBu)Br → Ta(NtBu) + Br⁻ (X = Br)", "note": "The triplet of Ta(NtBu)Br lies too close to its singlet to be sure of its spin. In ωB97M-V, Ta(NtBu)Br is a mixture of spins (⟨S²⟩ is 0.59, against 0.00 for a pure singlet), and no energy is corrected for that.", "ωB97M-V": 0.56, "PBE0-D3(BJ)": 0.73, "r²SCAN-D4": 0.87, "B2GP-PLYP-D3(BJ)": 0.68, "CCSD(T)": 0.51}, {"member": "e⁻ + Ta(NtBu)(NH2) → Ta(NtBu) + NH2⁻ (X = NH2, amido)", "note": "In the reference determinant of CCSD(T), Ta(NtBu)(NH2) is a mixture of spins (⟨S²⟩ is 0.45, against 0.00 for a pure singlet), which makes CCSD(T) and B2GP-PLYP-D3(BJ) less sure.", "ωB97M-V": 3.4, "PBE0-D3(BJ)": 3.56, "r²SCAN-D4": 3.63, "B2GP-PLYP-D3(BJ)": 3.38, "CCSD(T)": 3.37}, {"member": "e⁻ + Ta(NtBu)(NMe2) → Ta(NtBu) + NMe2⁻ (X = NMe2, dimethylamido)", "ωB97M-V": 3.2, "PBE0-D3(BJ)": 3.29, "r²SCAN-D4": 3.35, "B2GP-PLYP-D3(BJ)": 3.39}, {"member": "e⁻ + Ta(NtBu)(NEtMe) → Ta(NtBu) + NEtMe⁻ (X = NEtMe, ethylmethylamido)", "ωB97M-V": 3.09, "PBE0-D3(BJ)": 3.19, "r²SCAN-D4": 3.24, "B2GP-PLYP-D3(BJ)": 3.29}, {"member": "e⁻ + Ta(NtBu)(NEt2) → Ta(NtBu) + NEt2⁻ (X = NEt2, diethylamido)", "ωB97M-V": 3.01, "PBE0-D3(BJ)": 3.11, "r²SCAN-D4": 3.15, "B2GP-PLYP-D3(BJ)": 3.22}, {"member": "e⁻ + Ta(NtBu)(OH) → Ta(NtBu) + OH⁻ (X = OH, hydroxo)", "note": "In ωB97M-V, Ta(NtBu)(OH) is a mixture of spins (⟨S²⟩ is 0.19, against 0.00 for a pure singlet), and no energy is corrected for that.", "ωB97M-V": 3.42, "PBE0-D3(BJ)": 3.52, "r²SCAN-D4": 3.66, "B2GP-PLYP-D3(BJ)": 3.33, "CCSD(T)": 3.34}]}, {"quantity": "the threshold at 0 K of dissociative ionisation, in eV", "methods_and_checks": ["A threshold is the least energy that an electron has to bring for the parts at rest, with no barrier or resonance calculated, and a negative one means that the step gives out energy. Single points in PySCF, in a triple-zeta basis with diffuse functions (quadruple zeta for CCSD(T)), on ωB97X-D3(BJ) structures, with a shared spin–orbit shift and, unless the value is vertical, zero-point energy. A member may never have been made. Each ion has the lowest form that any start reached. Other isomers weren't searched for, and may lie lower. The check that follows covers only the members that are marked as within it. On 16 measured thresholds of dissociative ionisation (of halomethanes, three hydrides and three carbonyls), ωB97M-V is off by a mean of 0.25 eV (2.1%), which passes the limit of 3% that was set beforehand, as do its trends."], "members": [{"member": "e⁻ + Ta(NtBu)H → Ta(NtBu)⁺ + H + 2 e⁻ (X = H)", "note": "The methods disagree on the spin of Ta(NtBu)H: the triplet is lower in PBE0-D3(BJ), by up to 0.04 eV. The relaxed Ta(NtBu)H is taken as the singlet in every method. The methods disagree on the spin of Ta(NtBu)⁺: the triplet is lower in PBE0-D3(BJ) and r²SCAN-D4, by up to 0.06 eV. The relaxed Ta(NtBu)⁺ is taken as the singlet in every method. Its own record has more doubts.", "ωB97M-V": 9.42, "PBE0-D3(BJ)": 9.35, "r²SCAN-D4": 9.46, "B2GP-PLYP-D3(BJ)": 9.22, "CCSD(T)": 9.43}, {"member": "e⁻ + Ta(NtBu)F → Ta(NtBu)⁺ + F + 2 e⁻ (X = F)", "note": "The methods disagree on the spin of Ta(NtBu)⁺: the triplet is lower in PBE0-D3(BJ) and r²SCAN-D4, by up to 0.06 eV. The relaxed Ta(NtBu)⁺ is taken as the singlet in every method. In ωB97M-V, Ta(NtBu)F is a mixture of spins (⟨S²⟩ is 0.31, against 0.00 for a pure singlet), and no energy is corrected for that. Its own record has more doubts.", "ωB97M-V": 13.03, "PBE0-D3(BJ)": 12.86, "r²SCAN-D4": 13.03, "B2GP-PLYP-D3(BJ)": 12.84, "CCSD(T)": 13.06}, {"member": "e⁻ + Ta(NtBu)Cl → Ta(NtBu)⁺ + Cl + 2 e⁻ (X = Cl)", "note": "The methods disagree on the spin of Ta(NtBu)⁺: the triplet is lower in PBE0-D3(BJ) and r²SCAN-D4, by up to 0.06 eV. The relaxed Ta(NtBu)⁺ is taken as the singlet in every method. In ωB97M-V, Ta(NtBu)Cl is a mixture of spins (⟨S²⟩ is 0.54, against 0.00 for a pure singlet), and no energy is corrected for that. Its own record has more doubts.", "ωB97M-V": 11.41, "PBE0-D3(BJ)": 11.36, "r²SCAN-D4": 11.46, "B2GP-PLYP-D3(BJ)": 11.29, "CCSD(T)": 11.39}, {"member": "e⁻ + Ta(NtBu)Br → Ta(NtBu)⁺ + Br + 2 e⁻ (X = Br)", "note": "The methods disagree on the spin of Ta(NtBu)⁺: the triplet is lower in PBE0-D3(BJ) and r²SCAN-D4, by up to 0.06 eV. The relaxed Ta(NtBu)⁺ is taken as the singlet in every method. The triplet of Ta(NtBu)Br lies too close to its singlet to be sure of its spin. Its own record has more doubts.", "ωB97M-V": 10.68, "PBE0-D3(BJ)": 10.73, "r²SCAN-D4": 10.83, "B2GP-PLYP-D3(BJ)": 10.69, "CCSD(T)": 10.73}, {"member": "e⁻ + Ta(NtBu)(NH2) → Ta(NtBu)⁺ + NH2 + 2 e⁻ (X = NH2, amido)", "note": "The methods disagree on the spin of Ta(NtBu)⁺: the triplet is lower in PBE0-D3(BJ) and r²SCAN-D4, by up to 0.06 eV. The relaxed Ta(NtBu)⁺ is taken as the singlet in every method. In the reference determinant of CCSD(T), Ta(NtBu)(NH2) is a mixture of spins (⟨S²⟩ is 0.45, against 0.00 for a pure singlet), which makes CCSD(T) and B2GP-PLYP-D3(BJ) less sure. Its own record has more doubts.", "ωB97M-V": 10.96, "PBE0-D3(BJ)": 10.84, "r²SCAN-D4": 10.8, "B2GP-PLYP-D3(BJ)": 10.79, "CCSD(T)": 11.06}, {"member": "e⁻ + Ta(NtBu)(NMe2) → Ta(NtBu)⁺ + NMe2 + 2 e⁻ (X = NMe2, dimethylamido)", "note": "The methods disagree on the spin of Ta(NtBu)⁺: the triplet is lower in PBE0-D3(BJ) and r²SCAN-D4, by up to 0.06 eV. The relaxed Ta(NtBu)⁺ is taken as the singlet in every method. In ωB97M-V, Ta(NtBu)⁺ is a mixture of spins (⟨S²⟩ is 0.63, against 0.00 for a pure singlet), and no energy is corrected for that.", "ωB97M-V": 10.55, "PBE0-D3(BJ)": 10.43, "r²SCAN-D4": 10.39, "B2GP-PLYP-D3(BJ)": 10.63}, {"member": "e⁻ + Ta(NtBu)(NEtMe) → Ta(NtBu)⁺ + NEtMe + 2 e⁻ (X = NEtMe, ethylmethylamido)", "note": "The methods disagree on the spin of Ta(NtBu)⁺: the triplet is lower in PBE0-D3(BJ) and r²SCAN-D4, by up to 0.06 eV. The relaxed Ta(NtBu)⁺ is taken as the singlet in every method. In ωB97M-V, Ta(NtBu)⁺ is a mixture of spins (⟨S²⟩ is 0.63, against 0.00 for a pure singlet), and no energy is corrected for that.", "ωB97M-V": 10.54, "PBE0-D3(BJ)": 10.42, "r²SCAN-D4": 10.38, "B2GP-PLYP-D3(BJ)": 10.63}, {"member": "e⁻ + Ta(NtBu)(NEt2) → Ta(NtBu)⁺ + NEt2 + 2 e⁻ (X = NEt2, diethylamido)", "note": "The methods disagree on the spin of Ta(NtBu)⁺: the triplet is lower in PBE0-D3(BJ) and r²SCAN-D4, by up to 0.06 eV. The relaxed Ta(NtBu)⁺ is taken as the singlet in every method. In ωB97M-V, Ta(NtBu)⁺ is a mixture of spins (⟨S²⟩ is 0.63, against 0.00 for a pure singlet), and no energy is corrected for that.", "ωB97M-V": 10.55, "PBE0-D3(BJ)": 10.44, "r²SCAN-D4": 10.38, "B2GP-PLYP-D3(BJ)": 10.66}, {"member": "e⁻ + Ta(NtBu)(OH) → Ta(NtBu)⁺ + OH + 2 e⁻ (X = OH, hydroxo)", "note": "The methods disagree on the spin of Ta(NtBu)⁺: the triplet is lower in PBE0-D3(BJ) and r²SCAN-D4, by up to 0.06 eV. The relaxed Ta(NtBu)⁺ is taken as the singlet in every method. In ωB97M-V, Ta(NtBu)(OH) is a mixture of spins (⟨S²⟩ is 0.19, against 0.00 for a pure singlet), and no energy is corrected for that. Its own record has more doubts.", "ωB97M-V": 12.01, "PBE0-D3(BJ)": 11.85, "r²SCAN-D4": 11.9, "B2GP-PLYP-D3(BJ)": 11.84, "CCSD(T)": 12.09}], "agreement": {"margin": 0.05, "all methods": {"on_each_member's_sign": {"agree": 9, "disagree": 0}, "on_each_pair's_order": {"agree": 31, "disagree": 0, "too_close_to_tell": 5}}, "PBE0-D3(BJ) against ωB97M-V": {"on_each_member's_sign": {"agree": 9, "disagree": 0}, "on_each_pair's_order": {"agree": 33, "disagree": 0, "too_close_to_tell": 3}, "mean_difference": -0.0967, "mean_absolute_difference_as_percent_of_the_mean_size": 1.0, "mean_absolute_difference_in_changes_between_members_as_percent_of_their_mean_size": 6.3}, "r²SCAN-D4 against ωB97M-V": {"on_each_member's_sign": {"agree": 9, "disagree": 0}, "on_each_pair's_order": {"agree": 32, "disagree": 0, "too_close_to_tell": 4}, "mean_difference": -0.0578, "mean_absolute_difference_as_percent_of_the_mean_size": 1.0, "mean_absolute_difference_in_changes_between_members_as_percent_of_their_mean_size": 11.8}, "B2GP-PLYP-D3(BJ) against ωB97M-V": {"on_each_member's_sign": {"agree": 9, "disagree": 0}, "on_each_pair's_order": {"agree": 32, "disagree": 0, "too_close_to_tell": 4}, "mean_difference": -0.0622, "mean_absolute_difference_as_percent_of_the_mean_size": 1.1, "mean_absolute_difference_in_changes_between_members_as_percent_of_their_mean_size": 13.2}, "CCSD(T) against ωB97M-V": {"on_each_member's_sign": {"agree": 6, "disagree": 0}, "on_each_pair's_order": {"agree": 15, "disagree": 0}, "mean_difference": 0.0417, "mean_absolute_difference_as_percent_of_the_mean_size": 0.4, "mean_absolute_difference_in_changes_between_members_as_percent_of_their_mean_size": 3.7}}}, {"quantity": "the threshold at 0 K of dissociative attachment, with the electron on what remains, in eV", "methods_and_checks": ["A threshold is the least energy that an electron has to bring for the parts at rest, with no barrier or resonance calculated, and a negative one means that the step gives out energy. Single points in PySCF, in a triple-zeta basis with diffuse functions (quadruple zeta for CCSD(T)), on ωB97X-D3(BJ) structures, with a shared spin–orbit shift and, unless the value is vertical, zero-point energy. A member may never have been made. Each ion has the lowest form that any start reached. Other isomers weren't searched for, and may lie lower. Thresholds of attachment aren't checked against measurements."], "members": [{"member": "e⁻ + Ta(NtBu)H → Ta(NtBu)⁻ + H (X = H)", "note": "The methods disagree on the spin of Ta(NtBu)H: the triplet is lower in PBE0-D3(BJ), by up to 0.04 eV. The relaxed Ta(NtBu)H is taken as the singlet in every method. In ωB97M-V, Ta(NtBu)H is a mixture of spins (⟨S²⟩ is 0.61, against 0.00 for a pure singlet), and no energy is corrected for that. Its own record has more doubts."}, {"member": "e⁻ + Ta(NtBu)F → Ta(NtBu)⁻ + F (X = F)", "note": "In ωB97M-V, Ta(NtBu)F is a mixture of spins (⟨S²⟩ is 0.31, against 0.00 for a pure singlet), and no energy is corrected for that. In the reference determinant of CCSD(T), Ta(NtBu)⁻ is a mixture of spins (⟨S²⟩ is 2.20, against 2.00 for a pure triplet), which makes CCSD(T) and B2GP-PLYP-D3(BJ) less sure.", "ωB97M-V": 5.74, "PBE0-D3(BJ)": 5.57, "r²SCAN-D4": 5.77, "B2GP-PLYP-D3(BJ)": 5.84, "CCSD(T)": 5.6}, {"member": "e⁻ + Ta(NtBu)Cl → Ta(NtBu)⁻ + Cl (X = Cl)", "note": "In ωB97M-V, Ta(NtBu)Cl is a mixture of spins (⟨S²⟩ is 0.54, against 0.00 for a pure singlet), and no energy is corrected for that. In the reference determinant of CCSD(T), Ta(NtBu)⁻ is a mixture of spins (⟨S²⟩ is 2.20, against 2.00 for a pure triplet), which makes CCSD(T) and B2GP-PLYP-D3(BJ) less sure.", "ωB97M-V": 4.12, "PBE0-D3(BJ)": 4.07, "r²SCAN-D4": 4.2, "B2GP-PLYP-D3(BJ)": 4.29, "CCSD(T)": 3.93}, {"member": "e⁻ + Ta(NtBu)Br → Ta(NtBu)⁻ + Br (X = Br)", "note": "The triplet of Ta(NtBu)Br lies too close to its singlet to be sure of its spin. In ωB97M-V, Ta(NtBu)Br is a mixture of spins (⟨S²⟩ is 0.59, against 0.00 for a pure singlet), and no energy is corrected for that. Its own record has more doubts.", "ωB97M-V": 3.38, "PBE0-D3(BJ)": 3.44, "r²SCAN-D4": 3.57, "B2GP-PLYP-D3(BJ)": 3.69, "CCSD(T)": 3.27}, {"member": "e⁻ + Ta(NtBu)(NH2) → Ta(NtBu)⁻ + NH2 (X = NH2, amido)", "note": "In the reference determinant of CCSD(T), Ta(NtBu)(NH2) is a mixture of spins (⟨S²⟩ is 0.45, against 0.00 for a pure singlet), which makes CCSD(T) and B2GP-PLYP-D3(BJ) less sure. In the reference determinant of CCSD(T), Ta(NtBu)⁻ is a mixture of spins (⟨S²⟩ is 2.20, against 2.00 for a pure triplet), which makes CCSD(T) and B2GP-PLYP-D3(BJ) less sure.", "ωB97M-V": 3.66, "PBE0-D3(BJ)": 3.55, "r²SCAN-D4": 3.54, "B2GP-PLYP-D3(BJ)": 3.8, "CCSD(T)": 3.6}, {"member": "e⁻ + Ta(NtBu)(NMe2) → Ta(NtBu)⁻ + NMe2 (X = NMe2, dimethylamido)", "note": "In the reference determinant of B2GP-PLYP-D3(BJ), Ta(NtBu)⁻ is a mixture of spins (⟨S²⟩ is 2.39, against 2.00 for a pure triplet), which makes B2GP-PLYP-D3(BJ) less sure.", "ωB97M-V": 3.25, "PBE0-D3(BJ)": 3.14, "r²SCAN-D4": 3.12, "B2GP-PLYP-D3(BJ)": 3.63}, {"member": "e⁻ + Ta(NtBu)(NEtMe) → Ta(NtBu)⁻ + NEtMe (X = NEtMe, ethylmethylamido)", "note": "In the reference determinant of B2GP-PLYP-D3(BJ), Ta(NtBu)⁻ is a mixture of spins (⟨S²⟩ is 2.39, against 2.00 for a pure triplet), which makes B2GP-PLYP-D3(BJ) less sure.", "ωB97M-V": 3.25, "PBE0-D3(BJ)": 3.13, "r²SCAN-D4": 3.12, "B2GP-PLYP-D3(BJ)": 3.63}, {"member": "e⁻ + Ta(NtBu)(NEt2) → Ta(NtBu)⁻ + NEt2 (X = NEt2, diethylamido)", "note": "In the reference determinant of B2GP-PLYP-D3(BJ), Ta(NtBu)⁻ is a mixture of spins (⟨S²⟩ is 2.39, against 2.00 for a pure triplet), which makes B2GP-PLYP-D3(BJ) less sure.", "ωB97M-V": 3.26, "PBE0-D3(BJ)": 3.15, "r²SCAN-D4": 3.12, "B2GP-PLYP-D3(BJ)": 3.66}, {"member": "e⁻ + Ta(NtBu)(OH) → Ta(NtBu)⁻ + OH (X = OH, hydroxo)", "note": "In ωB97M-V, Ta(NtBu)(OH) is a mixture of spins (⟨S²⟩ is 0.19, against 0.00 for a pure singlet), and no energy is corrected for that. In the reference determinant of CCSD(T), Ta(NtBu)⁻ is a mixture of spins (⟨S²⟩ is 2.20, against 2.00 for a pure triplet), which makes CCSD(T) and B2GP-PLYP-D3(BJ) less sure.", "ωB97M-V": 4.71, "PBE0-D3(BJ)": 4.56, "r²SCAN-D4": 4.64, "B2GP-PLYP-D3(BJ)": 4.84, "CCSD(T)": 4.63}]}]}